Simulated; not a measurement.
{"formula": "FeCo3Al2", "space_group": "P4/mmm", "property": "optical response and colour of a metal", "method": {"name": "r²SCAN", "program": "dft", "known_error": "In our tests on 21 metals, its reflectance near 633 nm missed the measured one by 4 percentage points in the median, but by 19 to 28 in copper, TiN and AuAl₂, and in an earlier test by 38 in VN."}, "notes": ["The spectrum is that of independent particles, without local fields or spin–orbit coupling. The free electrons' damping isn't calculated, but taken as 0.1 eV. The transitions between bands are smeared by 0.1 eV, and their lifetimes, which would smooth peaks and dips, are left out.", "A reflectance is a flat surface's at normal incidence, and the colour is that of its mirror reflection in daylight. They and ε are means over polarisations. The film is free-standing and has that mean ε, and the sunlight is AM1.5G. The sphere is far smaller than the wavelength, and a value for a range is a mean over photon energy.", "These are the figures of the magnetic order that is given, and can change much with that order. The plasma energy and colour can be far off if the moments are false.", "The lowest plasmon is taken as the first energy at which ε₁ rises through zero with an ε₂ under 2, or under 5 if that zero is sharp. The strongest peak of energy loss can lie far higher. Over 8 eV ε₁ often grazes zero, so the plasmon can be many eV wide, and another zero could have counted. Its energy hasn't been tested against measurement.", "The remaining notes are on the crystal's structure and ground state.", "r²SCAN puts the magnetic metals Cr, Fe and Co too low in energy beside many of their compounds, so one that has been made can seem unstable, most of all where that element is among its competing phases.", "r²SCAN can give a metal moments that are too large, or that the real one lacks, and can choose the wrong order."], "values": {"unscreened_plasma_energy_of_free_electrons_eV": 4.35, "polarisation_of_plasmon_and_onset": "none, as they are those of the mean ε", "lowest_plasmon_eV": 18.13, "interband_onset_eV": null, "reflectance_percent": {"450 nm": 56, "550 nm": 53, "633 nm": 53, "650 nm": 53}, "permittivity_at_633_nm": {"ε1": 4.9, "ε2": 23}, "interband_ε2": {"0.5 eV": 29, "0.75 eV": 24, "1 eV": 18, "1.25 eV": 22, "1.5 eV": 20, "2 eV": 22, "3 eV": 15, "5 eV": 7.3}, "colour_CIELAB": {"L*": 78, "a*": 1, "b*": -2, "C*": 3}, "sunlight_absorbed_by_an_opaque_piece_percent": 46, "daylight_through_a_10_nm_film_percent": 21, "width_of_hyperbolic_range_eV": 0.0, "absorption_of_a_small_sphere_in_water_um2_per_um3": {"400 to 700 nm": 13, "700 to 1350 nm": 5.5}, "mean_interband_ε2_from_800_to_2500_nm": 22}, "structure": {"cell": {"a": 2.835, "c": 8.521}, "sites": [["Fe", "1a", 0, 0, 0], ["Co", "1d", 0.5, 0.5, 0.5], ["Co", "2h", 0.5, 0.5, 0.1611], ["Al", "2g", 0, 0, 0.3321]], "relaxed_in": "r²SCAN", "starting_structure": "a calculated one from the Alexandria database"}, "ground_state": {"method": "r²SCAN", "program": "dft", "energy_above_hull_meV_per_atom": 22, "magnetic_order": "ferromagnetic"}, "notes_on_the_results": {"notes": ["The free electrons' plasma energy is 4.35 eV (4.4 across c and 4.3 along c). The mean ε₁ first rises through zero at 0.96 eV, but with an ε₂ of 20 that is too damped to count as a plasmon. The lowest zero that is sharp, or has little loss, is the plasmon at 18.13 eV.", "Up to 8 eV, the mean ε₂ of the transitions between bands has local peaks of 23 at 1.9 eV and 9.2 at 6.6 eV. It is already over 1 at 0.3 eV, the lowest energy that is looked at, so no onset is given. A clear window, in which it stays under 1 just above the plasmon, is looked for only where the plasmon lies under 5 eV.", "At 633 nm, depending on the polarisation, it reflects 52% across c and 55% along c, a contrast of 4 points by the unrounded values.", "The absorption of a small sphere of it in water has no strong, clear peak between 0.5 and 5 eV, but rises to 51 μm² per μm³ by 5 eV. The sphere's plasmon needs ε₁ near −3.5 and a small ε₂.", "From 4.35 eV to 5.02 eV, ε₁ is negative for one polarisation and positive for another, and that is the widest of several such stretches. But to count as hyperbolic it has to be larger in size than ε₂ in both, and no such range is 0.05 eV wide. Within that stretch it comes nearest at 4.84 eV, where ε is 1.8 + 7.4i across c and −0.72 + 7.5i along c."]}, "run_times": {"this_property": ["r²SCAN single point with independent-particle optics (6 atoms, 1,152 k-points, 43 empty bands, spin-polarised): 13 min on 4 vCPUs (AMD EPYC)."]}}